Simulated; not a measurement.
{"formula": "La2CuIrO6", "space_group": "P-1", "property": "Mössbauer parameters", "of": {"nucleus": "193Ir"}, "method": {"name": "r²SCAN", "program": "dft", "known_error": "These runs use the DFT code's usual PAW data, as the ground state did."}, "notes": ["The hyperfine field rests on the calculated magnetic order, leaves out its orbital and dipolar parts, which can be as large, and isn't given as a value. It has hardly been tested at this nucleus, and may be several times off.", "Spin–orbit coupling is left out, which can move the gradients at and beside Ir. In our tests it moved some heavy elements' by next to nothing, and Bi's in Bi₂Se₃ by over half.", "The gradients are those of the magnetic state, whose order, uneven filling of the orbitals or slight distortion can give a site a gradient or an asymmetry that the structure's symmetry forbids.", "The gradient at Ir depends on how its open d shell is filled, which spin–orbit coupling, left out here, can change. In our tests on four salts of Fe with nearly degenerate d orbitals, the splittings were mostly 1.6 to 3 times too large.", "The remaining notes are on the crystal's structure and ground state.", "The magnetic orders were compared without spin–orbit coupling, which is strong on Ir, and can change which is lowest.", "r²SCAN+U can choose the wrong magnetic order, or give one to a crystal that really has none."], "caution": "The crystal's structure or ground state is in some doubt; see the notes after the results.", "structure": {"cell": {"a": 5.557, "b": 5.997, "c": 7.627, "alpha": 90.16, "beta": 89.57, "gamma": 93.97}, "sites": [["La", "2i", 0.0124, 0.4334, 0.25], ["La", "2i", 0.4774, 0.9367, 0.2495], ["Cu", "1a", 0, 0, 0], ["Cu", "1h", 0.5, 0.5, 0.5], ["Ir", "1b", 0, 0, 0.5], ["Ir", "1e", 0.5, 0.5, 0], ["O", "2i", 0.0924, 0.973, 0.75], ["O", "2i", 0.1749, 0.7164, 0.4505], ["O", "2i", 0.2161, 0.6853, 0.0421], ["O", "2i", 0.3022, 0.1958, 0.4532], ["O", "2i", 0.3094, 0.2004, 0.0466], ["O", "2i", 0.4092, 0.466, 0.7491]], "relaxed_in": "r²SCAN+U (U = 3 eV on Cu)", "starting_structure": "a calculated one from the Open Quantum Materials Database"}, "values": {"sites": {"Ir1": {"isomer_shift_mm_per_s": -0.94, "quadrupole_splitting_mm_per_s": -3.77, "Vzz_1e21_V_per_m2": -23.9, "asymmetry": 0.37, "Vzz_axis": "at 83° to its shortest bond (to O)", "contact_hyperfine_field_T": null}, "Ir2": {"isomer_shift_mm_per_s": -0.95, "quadrupole_splitting_mm_per_s": -3.7, "Vzz_1e21_V_per_m2": -23.8, "asymmetry": 0.25, "Vzz_axis": "at 88° to its shortest bond (to O)", "contact_hyperfine_field_T": null}}, "mean_isomer_shift_mm_per_s": -0.95}, "ground_state": {"method": "r²SCAN+U", "program": "dft", "energy_above_hull_meV_per_atom": 22, "magnetic_order": "ferromagnetic", "kind_of_order_is_decided_in_this_method": false}, "notes_on_the_results": {"notes": ["The parameters are for atoms at rest. Velocities are for the γ ray of 73 keV. They are calculated without the U, on the structure and in the magnetic order that r²SCAN+U gave. The splitting has the sign of eQVzz, for the ground level's tabulated quadrupole moment Q of +751 mb (Stone, IAEA, INDC(NDS)-0833, 2021). A site's number counts its element's sites in the structure's order.", "At Ir1 the calculation gives a contact hyperfine field of −30.4 T, counted as positive along the crystal's net spin moment.", "At Ir2 the calculation gives a contact hyperfine field of −27.8 T, counted as positive along the crystal's net spin moment.", "By Löwdin's projections in the DFT code, Ir1's d orbitals hold 7.01 electrons, and dxy + dx²−y² − (dxz + dyz)/2 − dz² is −0.40, with z along the axis of Vzz; Ir2's d orbitals hold 7.01 electrons, and dxy + dx²−y² − (dxz + dyz)/2 − dz² is −0.43, with z along the axis of Vzz. These counts move charge from anions to cations, so they compare only between sites with like neighbours, and to about 0.03 electron. A positive imbalance makes Vzz more positive, but uneven p orbitals, which aren't counted, often outweigh it.", "The isomer shift is against Ir metal, from the density at the nucleus by a straight line that is fitted to the measured shifts of 7 sites. So few sites make the known error itself unsure, and five of them are complex ions, which we calculated in salts of our own choice.", "The remaining notes are on the crystal's structure and ground state.", "The magnetic order is undecided, since the lowest states are too close to rank with confidence.", "The electrons with a U may settle in several states, and this is the lowest that a search found in this cell.", "The crystal comes out as a metal with its U, which suits insulators: a U favours moments, and an order of charges or orbitals that would open a gap can be missed.", "We don't give the band gap with spin–orbit coupling, which is in doubt."]}, "run_times": {"this_property": ["r²SCAN single point with electric field gradients (20 atoms, 756 k-points, spin-polarised): 3.7 min on 16 vCPUs (Intel Xeon).", "r²SCAN single point with electric field gradients on a coarser k-mesh as a check (20 atoms, 350 k-points, spin-polarised): 2.6 min on 16 vCPUs (Intel Xeon).", "r²SCAN single point, 3 runs (20 atoms, spin-polarised): from 19 s (36 k-points) to 2.6 min (350 k-points) on 16 vCPUs (AMD EPYC), summing to 5.0 min.", "Together these used 3.0 vCPU-hours."]}}